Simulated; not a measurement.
{"formula": "Ga2SnGeS6", "space_group": "Fdd2", "property": "the gap and the moments in a hybrid functional", "method": {"name": "a hybrid functional, starting from the crystal as relaxed in r²SCAN+rVV10", "program": "dft", "settings": {"hybrid": "r2SCANh"}, "run_in": "r²SCANh", "as_run": ["The DFT code calculated the crystal as relaxed in r²SCAN+rVV10, with no atom moved, in r²SCANh, which has 10% exact exchange at every range, with the rest of exchange and correlation from r²SCAN."], "in_general": "Bands and any moments are made self-consistent in the hybrid from the ground state's magnetic order, with atoms held and without spin–orbit coupling. The less a crystal screens, the more exact exchange it needs. In our tests against 125 nonmagnetic solids' measured gaps, HSE06 was mostly nearer where PBE0 gave under 5 eV, which averaged 0.5 too wide. PBE0 was nearer above. Beyond 6.5 eV both fell short. The DFT code gives the levels and the moments, and our own scripts find the band edges among them."}, "notes": ["The DFT code calculated the crystal as relaxed in r²SCAN+rVV10, with no atom moved, in r²SCANh, which has 10% exact exchange at every range, with the rest of exchange and correlation from r²SCAN."], "values": {"band_gap_by_r²SCANh_in_eV": 2.14}, "structure": {"cell": {"a": 7.167, "b": 45.27, "c": 11.646}, "sites": [["Ga", "16b", 0.0075, 0.1844, 0], ["Ga", "16b", 0.0268, 0.1336, 0.2306], ["Sn", "16b", 0.04, 0.3256, 0.0976], ["Ge", "8a", 0, 0, 0.3129], ["Ge", "8a", 0, 0, 0.8022], ["S", "16b", -0.0021, 0.0397, 0.2031], ["S", "16b", 0.0135, 0.3695, 0.924], ["S", "16b", -0.0049, 0.1441, 0.8933], ["S", "16b", 0.0074, 0.2544, 0.1773], ["S", "16b", 0.0172, 0.0392, 0.6861], ["S", "16b", 0.0923, 0.1809, 0.1857]], "relaxed_in": "r²SCAN+rVV10", "starting_structure": "a calculated one from the Materials Project"}, "notes_on_the_results": {"notes": ["Band gap (r²SCANh): 2.14 eV, direct, at Γ. r²SCAN+rVV10's own gap is 1.51 eV, and direct."]}, "run_times": {"this_calculation": ["r²SCANh single point with band energies (40 atoms, 9 k-points, bands at 4 k-points): 93 s on 32 vCPUs (Intel Xeon)."]}}